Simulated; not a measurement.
{"formula": "Ce3ThO8", "space_group": "Pm-3m", "property": "relaxed structure and formation energy", "method": {"name": "r²SCAN", "program": "our DFT code", "known_error": "On oxides and halides in our tests, it missed measured formation enthalpies by 0.07 eV per atom and volumes by 1% on average. Its competing phases and elements may have used any of our builds. Put on one zero, their energies agreed within 0.13 meV per atom in nine of ten, but about one magnetic run in fifty ended in another state."}, "notes": ["A learned potential took the relaxation's first steps, and DFT finished it. No distortion of lower symmetry was looked for, except any that an order of spins or orbitals brings, so the crystal may be unstable against one.", "The values with spin–orbit coupling rest on a further run, with no atom moved. All the others leave it out. In our tests on ThN and ThTe, the coupling raised the formation energy by 0.01 eV per atom in our DFT code, but by 0.06 and 0.03 in VASP.", "The hull is built from a list of measured and predicted phases of these elements, in the same method. Most of those were relaxed by a learned potential and then loosely by DFT, which in a few left the potential's cell as it was.", "In our tests the cohesive energies of Th to Cm missed by up to 1 eV per atom.", "The formation energy is relative to fcc Ce, fcc Th and O₂ molecules.", "Our list of phases has no other structure of this formula, so none was compared.", "Thorium has no stable isotope, so this crystal is radioactive.", "The gap in r²SCAN is typically 20 to 30% too narrow, by our tests.", "With spin–orbit coupling a gap in r²SCAN is usually too narrow, so it needn't be nearer the real one than the gap without."], "values": {"formation_energy_eV_per_atom": -3.83, "energy_above_hull_meV_per_atom": 7, "cohesive_energy_eV_per_atom": 7.21, "band_gap_eV": 1.98, "gap_is_direct": false, "least_direct_gap_eV": 2.03, "density_g_per_cm3": 7.87, "volume_Å3_per_atom": 13.72, "magnetic_order": "none", "formation_energy_with_spin_orbit_eV_per_atom": -3.834, "band_gap_with_spin_orbit_eV": 1.8, "least_direct_gap_with_spin_orbit_eV": 1.92, "dimensions_of_bonding": 3, "is_polar": false, "nearest_neighbours_Å": {"Ce–O": 2.37, "Th–O": 2.4}, "neighbours": {"Ce": "8 O at 2.37 Å [CeO₈ cube]", "Th": "8 O at 2.40 Å [ThO₈ cube]", "O": "3 Ce at 2.37 Å and 1 Th at 2.40 Å"}, "shortest_distances_of_other_pairs_Å": {"Ce–Ce": 3.88, "Ce–Th": 3.88}, "lowest_mixture_of_other_formulas": [{"formula": "CeO2", "space_group": "Fm-3m", "share_of_atoms": 0.75, "formation_energy_eV_per_atom": -3.718, "structure_is_from": "the Materials Project"}, {"formula": "ThO2", "space_group": "Fm-3m", "share_of_atoms": 0.25, "formation_energy_eV_per_atom": -4.194, "structure_is_from": "the Materials Project"}], "energy_above_that_mixture_meV_per_atom": 7}, "structure": {"cell": {"a": 5.481}, "sites": [["Ce", "3c", 0, 0.5, 0.5], ["Th", "1a", 0, 0, 0], ["O", "8g", 0.2523, 0.2523, 0.2523]], "relaxed_in": "r²SCAN", "before_relaxation": {"source": "a calculated one from the Alexandria database", "space_group": "Pm-3m", "cell": {"a": 5.505}, "sites": [["Ce", "3c", 0, 0.5, 0.5], ["Th", "1a", 0, 0, 0], ["O", "8g", 0.252, 0.252, 0.252]]}}, "notes_on_the_results": {"notes": ["Through its 8 O, Ce shares edges with 8 Ce and 4 Th. Through its 8 O, Th shares edges with 12 Ce.", "The relaxed crystal is itself among the listed phases, one from Alexandria.", "No moments survive from a start with parallel spins.", "The band gap is indirect, from M to X. The least direct gap lies at M."]}, "run_times": {"relaxation_and_ground_state": ["The learned potential PET-MAD, first guess at the structure, which DFT may not use (12 atoms): 14 s on 4 vCPUs (Intel Xeon).", "Our DFT code, r²SCAN single point, 3 runs (12 atoms): from 4 s (54 k-points) to 12 s (256 k-points) on 4 vCPUs, summing to 23 s.", "Our DFT code, r²SCAN relaxation (12 atoms, 54 k-points, 5 steps): 8 s on 4 vCPUs (AMD EPYC).", "Our DFT code, r²SCAN single point with band energies, 2 runs (12 atoms, 54 k-points): 8 s (bands at 27 k-points) and 10 s (bands at 36 k-points) on 4 vCPUs.", "Our DFT code, r²SCAN+SOC single point with band energies (12 atoms, 54 k-points, bands at 9 k-points): 18 s on 4 vCPUs (Intel Xeon).", "Our DFT code, r²SCAN+SOC single point with band energies (12 atoms, 54 k-points, with a search for the band edges over many further k-points): 6 s on 16 vCPUs (Intel Xeon).", "Together these used 7.0 vCPU-minutes."]}}